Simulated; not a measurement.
{"formula": "Ag3ZnAl3", "space_group": "R3m", "property": "optical response and colour of a metal", "method": {"name": "r²SCAN", "program": "dft", "known_error": "In our tests on 21 metals, its reflectance near 633 nm missed the measured one by 4 percentage points in the median, but by 19 to 28 in copper, TiN and AuAl₂, and in an earlier test by 38 in VN."}, "notes": ["The spectrum is that of independent particles, without local fields or spin–orbit coupling. The free electrons' damping isn't calculated, but taken as 0.1 eV. The transitions between bands are smeared by 0.1 eV, and their lifetimes, which would smooth peaks and dips, are left out.", "A reflectance is a flat surface's at normal incidence, and the colour is that of its mirror reflection in daylight. They and ε are means over polarisations. The film is free-standing and has that mean ε, and the sunlight is AM1.5G. The sphere is far smaller than the wavelength, and a value for a range is a mean over photon energy.", "r²SCAN puts the filled d bands of Ag too high, so any transitions from them begin too low, in a true metal by some tenths of an eV.", "The lowest plasmon is taken as the first energy at which ε₁ rises through zero with an ε₂ under 2, or under 5 if that zero is sharp. The strongest peak of energy loss can lie far higher. Over 8 eV ε₁ often grazes zero, so the plasmon can be many eV wide, and another zero could have counted. Its energy hasn't been tested against measurement."], "structure": {"cell": {"a": 8.723, "c": 5.456}, "sites": [["Ag", "9b", 0.1589, 0.8411, 0], ["Zn", "3a", 0, 0, 0.7431], ["Al", "9b", 0.1578, 0.8422, 0.4978]], "relaxed_in": "r²SCAN", "starting_structure": "a calculated one from the Alexandria database"}, "values": {"unscreened_plasma_energy_of_free_electrons_eV": 6.63, "least_unscreened_plasma_energy_over_polarisations_eV": 6.44, "polarisation_of_plasmon_and_onset": "none, as they are those of the mean ε", "lowest_plasmon_eV": 12.83, "interband_onset_eV": null, "reflectance_percent": {"450 nm": 74, "550 nm": 73, "633 nm": 73, "650 nm": 73}, "permittivity_at_633_nm": {"ε1": -20, "ε2": 35}, "interband_ε2": {"0.5 eV": 37, "0.75 eV": 23, "1 eV": 18, "1.25 eV": 38, "1.5 eV": 44, "2 eV": 32, "3 eV": 11, "5 eV": 2.7}, "plasmonic_quality_−ε1/ε2_at_633_nm": 0.58, "colour_CIELAB": {"L*": 89, "a*": 0, "b*": 0, "C*": 1}, "sunlight_absorbed_by_an_opaque_piece_percent": 28, "daylight_through_a_10_nm_film_percent": 13, "width_of_hyperbolic_range_eV": 0.0, "absorption_of_a_small_sphere_in_water_um2_per_um3": {"400 to 700 nm": 9.5, "700 to 1350 nm": 3.6}, "mean_interband_ε2_from_800_to_2500_nm": 30}, "ground_state": {"method": "r²SCAN", "program": "dft", "energy_above_hull_meV_per_atom": 86, "magnetic_order": "none"}, "notes_on_the_results": {"notes": ["The free electrons' plasma energy is 6.63 eV (6.7 across c and 6.4 along c). The mean ε₁ first rises through zero at 1.10 eV, but with an ε₂ of 26 that is too damped to count as a plasmon. The lowest zero that is sharp, or has little loss, is the plasmon at 12.83 eV.", "Up to 8 eV, the mean ε₂ of the transitions between bands has a local peak of 45 at 1.6 eV. It is already over 1 at 0.3 eV, the lowest energy that is looked at, so no onset is given. A clear window, in which it stays under 1 just above the plasmon, is looked for only where the plasmon lies under 5 eV.", "At 633 nm, depending on the polarisation, it reflects 72% across c and 76% along c, a contrast of 5 points by the unrounded values.", "Between 0.5 and 5 eV, a small sphere of it in water absorbs with its most prominent peak at 1.05 eV, where its cross-section for each volume is 4.8 μm² per μm³ and ε is −5.7 + 23i for the polarisation that absorbs most. By 5 eV that cross-section has risen further, to 187. The sphere's plasmon needs ε₁ near −3.5 and a small ε₂.", "From 1.35 eV to 1.64 eV, ε₁ is negative for one polarisation and positive for another. But to count as hyperbolic it has to be larger in size than ε₂ in both, and no such range is 0.05 eV wide. Within that stretch it comes nearest at 1.45 eV, where ε is −3.8 + 45i across c and 4.0 + 46i along c."]}, "run_times": {"this_property": ["r²SCAN single point with independent-particle optics (7 atoms, 8×8×8 k-mesh, 76 bands, k·p interpolation between the k-points): 63 s on 4 vCPUs (AMD EPYC)."]}}